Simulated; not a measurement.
{"subject": "Diffusion of one Pd adatom at a B step (with a triangular microfacet) of Zr(0001)", "series": ["Adatoms at a B step (with a triangular microfacet) of Zr(0001), in which the adatom changes", "Pd adatoms at a B step (with a triangular microfacet) of metals' close-packed faces, in which the substrate's metal changes"], "substrate": "The cell has Zr₁₀₈ and one adatom, in 9.55 × 22.64 Å at 90°, and is 26.2 Å high. It was cut from the hcp crystal (a = 3.185 Å in PBEsol, and r²SCAN+rVV10's c/a of 1.589), with close-packed rows along x, and its lowest 54 atoms are held. The slab is the vicinal (1 0 -1 8) face, whose straight steps have no kinks and lie only four or five rows apart. The clean slab was relaxed in each semilocal method, also from one random shake, which found nothing lower by over 0.02 eV. No other reconstruction was tried, whatever the real face does.", "method": {"PBEsol": "Plane-wave PAW in the DFT code, with a cutoff of 420 eV (the middle of a smooth one), 3 × 2 k-points shifted off Γ, Gaussian smearing of 0.15 eV extrapolated to zero, and a dipole correction. Sites and saddles were run without spin, unless a test of each found a lower magnetic state. Each site and saddle is converged to 0.03 eV/Å on DFT's own forces, and each saddle's DFT curvature along its path is negative or nearly zero, unless a doubt says otherwise. Forces had an SCF tolerance of 1e-6 eV an atom, which is looser than the default. Each energy had the default, and the program's search for lower electronic states. In a magnetic slab that search keeps the order of the slab's moments.", "r²SCAN+rVV10": "Converged in the same way at its own lattice constant (+1.5%), with a cutoff of 450 eV. Its points began at PBEsol's, and it had no search of its own for other sites or paths.", "RPBE": "Converged in the same way at its own lattice constant (+2.4%), with a cutoff of 420 eV. Its points began at PBEsol's, and it had no search of its own for other sites or paths.", "search": "The learned potential PET-MAD-S v1.6.0 and then PET-OMAD-S v1.0.0, corrected to this case's 59 PBEsol points, proposed the structures. From 22 unlike places it found 6 sites and traced 5 paths between sites, and 6 exchanges with one surface atom, of which DFT followed the lowest if it came within about 0.6 eV of the hops. Every energy here is DFT's, but which sites a saddle joins, and the stability of each point in other directions, rest on that corrected potential.", "left_out": "The energies have no zero-point or thermal part, and no spin–orbit coupling. The cell is neutral, and the surface has no defects but those named."}, "known_errors": ["Against 5 measured barriers along steps, r²SCAN+rVV10's median error is 35% (0.27 eV), and against 10 measured Ehrlich–Schwoebel barriers it is 0.15 eV (120% of their mean size), with 0.68 eV the worst. PBEsol's are 39% and 136%, and RPBE's 30% and 98%. Always guessing the median measured value would err by 18% and 0.05 eV (44%), so both miss our marks. It was noticed afterwards that one measured descent probably counts from a trap at the step's brink. Counted so, r²SCAN+rVV10's median error falls to 0.10 eV (85%), which still misses. Real steps have kinks, at which descent can be easier. On flat faces, mostly of metals, r²SCAN+rVV10's barriers have a median error of 26% against 87 measurements, which misses our mark of 20%.", "Against 26 measured adsorption energies of metal atoms, nearly all on metals, r²SCAN+rVV10's median error is 26% (0.53 eV; always guessing the measured median gives 15%), and it binds too strongly in 21. That misses our mark of 10%.", "A harder search from other starts, begun on another potential, was made for 7 random cases of this sort (1 slower one had not ended, and may do worse). It changed none of 27 barriers by over 0.03 eV, and 1 more had a value in only one of the searches. Rearranged structures are only met by chance, and it met one over 0.1 eV below the usual search's lowest in none of those cases.", "In 4 random cases at steps, one more layer with a finer k-mesh and more vacuum changed barriers by a mean of 0.02 eV (4% of their mean size) and at most 0.05 eV, and adsorption energies by a mean of 0.01 eV (1% or less of their mean size) and at most 0.01 eV. It changed one case's Ehrlich–Schwoebel barriers by more, from +0.09 to -0.06 eV by a hop, and from -0.07 to -0.16 by exchange. Wider terraces weren't tried. "], "meanings": "An adsorption energy is from the clean slab and the free atom, and is negative where the atom binds. The terrace's hop runs along the step, between the first and second rows behind the edge's own. A barrier for descending counts from the lowest site at the brink, or from the terrace's if the brink has none. An Ehrlich–Schwoebel barrier is the descent's saddle less that of the terrace's hop. In an exchange the adatom takes the place of an atom of the edge, and pushes it out to the step's foot. Exchange on the terrace and along the foot isn't covered, though on some (100) faces it is the terrace's easier move.", "doubts": ["Some of these results are doubtful; see the notes after them."], "energies_eV": {"barrier for hopping on the terrace": {"PBEsol": 0.224, "r²SCAN+rVV10": 0.219, "RPBE": 0.203}, "barrier for hopping along the step's foot": {"PBEsol": 0.082, "r²SCAN+rVV10": 0.097, "RPBE": 0.1}, "barrier for descending by a hop": {"PBEsol": 1.304, "r²SCAN+rVV10": 1.34, "RPBE": 1.159}, "Ehrlich–Schwoebel barrier, by a hop": {"PBEsol": 1.12, "r²SCAN+rVV10": 1.064, "RPBE": 0.971}, "barrier for descending by exchange": {"PBEsol": 0.375, "r²SCAN+rVV10": 0.481, "RPBE": 0.5}, "Ehrlich–Schwoebel barrier, by exchange": {"PBEsol": 0.19, "r²SCAN+rVV10": 0.205, "RPBE": 0.313}, "energy at the step's foot, from the terrace": {"PBEsol": -0.294, "r²SCAN+rVV10": -0.37, "RPBE": -0.166}, "adsorption energy at the step's foot": {"PBEsol": -5.631, "r²SCAN+rVV10": -5.611, "RPBE": -4.511}}, "agreement_between_methods": ["The barrier for hopping along the step's foot spans 0.018 eV among these 3 methods, or 19% of their mean size.", "The adsorption energy at the step's foot spans 1.120 eV among these 3 methods, or 21% of their mean size.", "Of descent by a hop and descent by exchange, descent by exchange is lower in PBEsol, r²SCAN+rVV10 and RPBE.", "They agree on the sign of each energy that more than one of them gives."], "rates_per_second": {"about": "At 25, 100, 250 and 400 °C, for crossing one copy of that saddle from the site that its barrier counts from, by transition-state theory with no tunnelling or recrossing. Every method takes PBEsol's prefactors, which treat the adatom alone, on a held slab, as a quantum harmonic oscillator. The prefactors haven't been checked against measurements, and an error of 0.1 eV in a barrier changes a rate 49-fold at 25 °C and 5.6-fold at 400 °C.", "hopping on the terrace": {"prefactor": "2.6e12, 2.6e12, 2.5e12, 2.5e12 (from vibrations of 2.2, 2.5 and 4.8 THz at the site, and 2.3 and 4.6 THz across the saddle)", "PBEsol": "4.2e8, 2.4e9, 1.8e10, 5.4e10", "r²SCAN+rVV10": "5.1e8, 2.8e9, 2.0e10, 5.8e10", "RPBE": "9.5e8, 4.6e9, 2.8e10, 7.7e10", "fastest_over_slowest": "2.3, 1.9, 1.6, 1.4"}, "hopping along the step's foot": {"prefactor": "1.2e12, 1.3e12, 1.3e12, 1.3e12 (from vibrations of 1.8, 2.8 and 3.7 THz at the site, and 3.8 and 3.9 THz across the saddle)", "note": "The barrier is under 3 kT from 100 °C in PBEsol, and from 250 °C in r²SCAN+rVV10 and RPBE. The motion is then no longer by separate hops, and the rate is only a scale.", "PBEsol": "5.1e10, 9.8e10, 2.0e11, 3.0e11", "r²SCAN+rVV10": "2.9e10, 6.1e10, 1.5e11, 2.4e11", "RPBE": "2.5e10, 5.6e10, 1.4e11, 2.2e11", "fastest_over_slowest": "2, 1.8, 1.5, 1.4"}, "descending by a hop": {"prefactor": "2.4e12, 2.4e12, 2.4e12, 2.4e12 (from vibrations of 2.2, 2.6 and 4.8 THz at the site, and 2.6 and 4.5 THz across the saddle)", "PBEsol": "2.2e-10, 5.9e-6, 6.6e-1, 4.1e2", "r²SCAN+rVV10": "5.4e-11, 1.9e-6, 3.0e-1, 2.2e2", "RPBE": "6.2e-8, 5.3e-4, 1.6e1, 5.0e3", "fastest_over_slowest": "1.1e3, 2.8e2, 55, 23"}, "descending by exchange": {"prefactor": "2.6e12, 2.6e12, 2.5e12, 2.5e12 (assumed to be that for hopping on the terrace, so these rates may be tenfold off or more)", "PBEsol": "1.2e6, 2.2e7, 6.2e8, 4.0e9", "r²SCAN+rVV10": "1.9e4, 8.2e5, 5.9e7, 6.4e8", "RPBE": "9.1e3, 4.5e5, 3.9e7, 4.6e8", "fastest_over_slowest": "1.3e2, 49, 16, 8.6"}}, "sites_and_saddles_in_PBEsol": {"terrace site": {"nearest_neighbours_A": "1 Zr at 2.61, 2 Zr at 2.64", "distance_beyond_the_edge's_row_A": -3.7, "height_over_the_edge's_row_A": 1.95, "most_displaced_atom_of_the_slab": "Zr, by 0.06 Å", "adatom's_Hirshfeld_moment_muB": 0.0, "change_in_the_work_function_eV": 0.0, "atoms_around_the_adatom_A": "Pd 0.00 0.00 0.00; Zr -0.01 -1.41 -2.20; Zr 1.59 1.40 -1.57; Zr -1.60 1.39 -1.57; Zr 3.15 -1.40 -2.12; Zr -3.17 -1.40 -2.13; Zr 0.00 4.04 -1.08"}, "saddle on the terrace": {"energy_over_the_terrace_site_eV": 0.224, "nearest_neighbours_A": "1 Zr at 2.61, 1 Zr at 2.66, 1 Zr at 2.67", "distance_beyond_the_edge's_row_A": -4.39, "height_over_the_edge's_row_A": 1.99, "most_displaced_atom_of_the_slab": "Zr, by 0.07 Å", "adatom's_Hirshfeld_moment_muB": 0.0, "change_in_the_work_function_eV": 0.01, "adatom's_rough_share_of_the_motion_along_the_path": 0.71, "atoms_around_the_adatom_A": "Pd 0.00 0.00 0.00; Zr 0.02 2.16 -1.47; Zr -1.56 -0.70 -2.04; Zr 1.58 -0.70 -2.04; Zr -3.17 2.06 -1.39; Zr 3.20 2.06 -1.40"}, "site at the brink": {"energy_over_the_terrace_site_eV": 0.039, "nearest_neighbours_A": "1 Zr at 2.60, 2 Zr at 2.63", "distance_beyond_the_edge's_row_A": -0.9, "height_over_the_edge's_row_A": 1.85, "most_displaced_atom_of_the_slab": "Zr, by 0.12 Å", "adatom's_Hirshfeld_moment_muB": 0.0, "change_in_the_work_function_eV": 0.06, "atoms_around_the_adatom_A": "Pd 0.00 0.00 0.00; Zr 0.00 -1.44 -2.17; Zr 1.59 1.34 -1.61; Zr -1.60 1.34 -1.61; Zr 3.17 -1.35 -2.02; Zr -3.18 -1.35 -2.02"}, "saddle of the descent by a hop": {"energy_over_the_terrace_site_eV": 1.343, "nearest_neighbours_A": "2 Zr at 2.54", "distance_beyond_the_edge's_row_A": 1.23, "height_over_the_edge's_row_A": 1.52, "most_displaced_atom_of_the_slab": "Zr, by 0.14 Å", "adatom's_Hirshfeld_moment_muB": 0.0, "change_in_the_work_function_eV": 0.14, "adatom's_rough_share_of_the_motion_along_the_path": 0.91, "atoms_around_the_adatom_A": "Pd 0.00 0.00 0.00; Zr 1.61 -0.75 -1.82; Zr -1.61 -0.75 -1.82; Zr 0.00 0.39 -4.04; Zr 0.00 -3.52 -2.20; Zr 1.57 2.92 -3.13; Zr -1.57 2.93 -3.13"}, "saddle of the descent by exchange": {"energy_over_the_terrace_site_eV": 0.414, "nearest_neighbours_A": "1 Zr at 2.59, 1 Zr at 2.66, 1 Zr at 2.79, 1 Zr at 2.80", "distance_beyond_the_edge's_row_A": -1.09, "height_over_the_edge's_row_A": 1.36, "most_displaced_atom_of_the_slab": "Zr, by 0.96 Å, with its neighbours 1 Pd at 2.59, 1 Zr at 2.86, 1 Zr at 2.91, 1 Zr at 3.08, 1 Zr at 3.10, 1 Zr at 3.30 Å", "adatom's_Hirshfeld_moment_muB": 0.0, "change_in_the_work_function_eV": 0.06, "adatom's_rough_share_of_the_motion_along_the_path": 0.33, "atoms_around_the_adatom_A": "Pd 0.00 0.00 0.00; Zr -0.65 2.30 -1.00; Zr 1.28 -1.64 -1.66; Zr 2.25 1.18 -1.14; Zr -2.01 -1.28 -1.47; Zr -0.35 0.12 -3.46; Zr -3.59 1.40 -1.11"}, "site at the step's foot": {"energy_over_the_terrace_site_eV": -0.294, "nearest_neighbours_A": "1 Zr at 2.64, 1 Zr at 2.71, 1 Zr at 2.75, 1 Zr at 2.91, 1 Zr at 2.94", "distance_beyond_the_edge's_row_A": 2.21, "height_over_the_edge's_row_A": -0.36, "most_displaced_atom_of_the_slab": "Zr, by 0.21 Å", "adatom's_Hirshfeld_moment_muB": 0.0, "change_in_the_work_function_eV": 0.07, "atoms_around_the_adatom_A": "Pd 0.00 0.00 0.00; Zr 0.44 -1.01 -2.41; Zr -1.25 -2.41 -0.06; Zr -1.22 1.81 -1.68; Zr 1.93 1.58 -1.50; Zr 1.94 -2.20 -0.13; Zr -2.76 -0.97 -2.18"}, "saddle along the step's foot": {"energy_over_the_terrace_site_eV": -0.212, "nearest_neighbours_A": "1 Zr at 2.59, 1 Zr at 2.60, 2 Zr at 2.77", "distance_beyond_the_edge's_row_A": 2.2, "height_over_the_edge's_row_A": -0.49, "most_displaced_atom_of_the_slab": "Zr, by 0.40 Å", "adatom's_Hirshfeld_moment_muB": 0.0, "change_in_the_work_function_eV": 0.04, "adatom's_rough_share_of_the_motion_along_the_path": 0.69, "atoms_around_the_adatom_A": "Pd 0.00 0.00 0.00; Zr 0.00 1.94 -1.71; Zr 0.00 -2.59 0.13; Zr 1.58 -0.97 -2.06; Zr -1.59 -0.97 -2.06; Zr 3.15 1.63 -1.37; Zr -3.15 1.63 -1.37; Zr 3.18 -2.32 0.02; Zr -3.19 -2.32 0.02"}}, "clean_surface": {"work_function_eV": {"PBEsol": 3.9, "r²SCAN+rVV10": 3.82, "RPBE": 3.65}, "largest_Hirshfeld_moment_of_an_atom_muB": {"PBEsol": 0.0, "r²SCAN+rVV10": 0.97, "RPBE": 0.48}}, "free_atom": {"moment_muB": {"PBEsol": 0.0, "r²SCAN+rVV10": 0.0, "RPBE": 0.0}}, "notes_on_the_results": {"doubts": ["For the terrace site, saddle on the terrace, site at the brink, saddle of the descent by a hop, site at the step's foot, saddle along the step's foot and clean slab, the program warned in RPBE that it couldn't confirm the electronic state as the lowest.", "The clean slab is magnetic in r²SCAN+rVV10 (up to 0.97 μB on an atom) and RPBE (up to 0.48 μB on an atom), but not in PBEsol. That magnetism may be an error of the functional, which its values then carry."]}, "run_times": ["r²SCAN+rVV10 relaxation of a bulk metal in the DFT code (2 atoms): 15 s on 8 vCPUs (AMD EPYC).", "r²SCAN+rVV10 relaxation of a clean slab (108 atoms): 308 s on one H100.", "PBEsol relaxation of a bulk metal in the DFT code (2 atoms): 10 s on 8 vCPUs (AMD EPYC).", "PBEsol relaxation of a clean slab, 2 runs (108 atoms): 24 to 37 s each on one H100.", "search for sites and paths on the learned potential PET-MAD-S v1.6.0 (109 atoms): 1,111 s on 8 vCPUs (Intel Xeon).", "PBEsol single points that steer the search in the DFT code, 15 runs (109 atoms): 11 to 32 s each on one H100.", "search for sites and paths on the learned potential PET-OMAD-S v1.0.0, corrected to the DFT points so far (109 atoms): 564 s on 16 vCPUs (AMD EPYC).", "search for sites and paths on the learned potential PET-OMAD-S v1.0.0, corrected to the DFT points so far, 4 runs (109 atoms): 366 to 676 s each on 8 vCPUs (AMD EPYC).", "PBEsol points that settle a minimum, and its search for lower states, in the DFT code, 4 runs (109 atoms): 44 to 48 s each on one H100.", "PBEsol points that settle a saddle, and its search for lower states, in the DFT code, 6 runs (109 atoms): 43 to 63 s each on one H100.", "PBEsol single point of a clean slab, with the search for lower states, in the DFT code (108 atoms): 32 s on one H100.", "PBEsol states of a free atom in the DFT code (1 atoms): 14 s on 8 vCPUs (AMD EPYC).", "PBEsol single points for the adatom's vibrations in the DFT code, 6 runs (109 atoms): 25 to 33 s each on one H100.", "r²SCAN+rVV10 single point of a clean slab, with the search for lower states, in the DFT code (108 atoms): 64 s on one H100.", "r²SCAN+rVV10 states of a free atom in the DFT code (1 atoms): 108 s on 8 vCPUs (AMD EPYC).", "r²SCAN+rVV10 points that settle a minimum, and its search for lower states, in the DFT code, 3 runs (109 atoms): 87 to 121 s each on one H100.", "r²SCAN+rVV10 points that settle a saddle, and its search for lower states, in the DFT code, 5 runs (109 atoms): 68 to 143 s each on one H100.", "RPBE relaxation of a bulk metal in the DFT code (2 atoms): 9 s on 8 vCPUs (AMD EPYC).", "RPBE relaxation of a clean slab, 2 runs (108 atoms): 90 to 130 s each on one H100.", "RPBE single point of a clean slab, with the search for lower states, in the DFT code (108 atoms): 110 s on one H100.", "RPBE states of a free atom in the DFT code (1 atoms): 18 s on 8 vCPUs (AMD EPYC).", "RPBE points that settle a minimum, and its search for lower states, in the DFT code, 3 runs (109 atoms): 95 to 120 s each on one H100.", "RPBE points that settle a saddle, and its search for lower states, in the DFT code, 5 runs (109 atoms): 67 to 139 s each on one H100."]}